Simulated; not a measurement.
{"formula": "YZrSn", "space_group": "P4/nmm", "property": "relaxed structure and formation energy", "method": {"name": "r²SCAN", "program": "dft", "known_error": "On alloys and other crystals with few anions or none in our tests, it missed measured formation enthalpies by 0.05 eV per atom and volumes by 1.5% on average. Its competing phases and elements may have used one too. Put on one zero, their energies agreed within 0.13 meV per atom in nine of ten, but about one magnetic run in fifty ended in another state."}, "notes": ["A learned potential took the relaxation's first steps, and DFT finished it. No distortion of lower symmetry was looked for, except any that an order of spins or orbitals brings, so the crystal may be unstable against one.", "The values with spin–orbit coupling rest on a further run, with no atom moved and the spins started along c. All the others leave it out.", "The hull is built from a list of measured and predicted phases of these elements, in the same method. Most of those were relaxed by a learned potential and then loosely by DFT, which in a few left the potential's cell as it was.", "In our tests the cohesive energies of 22 transition metals missed by 0.4 eV per atom on average, and a compound carries its elements' errors in proportion.", "The states at the Fermi level are averaged over about 0.1 eV.", "Our list of phases has no other structure of this formula, so none was compared.", "r²SCAN puts grey tin, the reference for Sn, about 0.1 eV per atom too far below white tin, the metal (against the real difference in Mehl et al., arXiv:2010.07168). So a metal's formation energy can be about 0.1 eV too high for each Sn atom, as our fit to measured intermetallics also finds, with a wide scatter. That changes its energy above the hull only where elemental Sn is a competing phase."], "caution": "Some of these results are doubtful; see the notes after them.", "structure": {"origin_choice": 2, "cell": {"a": 4.377, "c": 8.235}, "sites": [["Y", "2c", 0.25, 0.25, 0.3399], ["Zr", "2a", 0.75, 0.25, 0], ["Sn", "2c", 0.25, 0.25, 0.7337]], "relaxed_in": "r²SCAN", "before_relaxation": {"source": "a calculated one from the Alexandria database", "space_group": "P4/nmm", "origin_choice": 2, "cell": {"a": 4.374, "c": 8.245}, "sites": [["Y", "2c", 0.25, 0.25, 0.3411], ["Zr", "2a", 0.75, 0.25, 0], ["Sn", "2c", 0.25, 0.25, 0.7329]]}}, "values": {"formation_energy_eV_per_atom": -0.708, "energy_above_hull_meV_per_atom": 0, "cohesive_energy_eV_per_atom": 5.07, "band_gap_eV": 0.0, "states_at_fermi_level_per_eV_per_atom": 0.62, "unenhanced_sommerfeld_coefficient_mJ_per_K2_per_mol_of_atoms": 1.45, "density_g_per_cm3": 6.29, "volume_Å3_per_atom": 26.3, "magnetic_order": "ferromagnetic", "kind_of_order_is_decided_in_this_method": false, "net_moment_μB_per_formula_unit": 0.14, "formation_energy_with_spin_orbit_eV_per_atom": -0.711, "band_gap_with_spin_orbit_eV": 0.0, "dimensions_of_bonding": 3, "is_polar": false, "nearest_neighbours_Å": {"Zr–Sn": 3.1, "Zr–Zr": 3.1, "Y–Sn": 3.15}, "neighbours": {"Y": "5 Sn (4 at 3.15 and 1 at 3.24 Å) and 4 Zr at 3.55 Å", "Zr": "4 Zr at 3.10 Å, 4 Sn at 3.10 Å and 4 Y at 3.55 Å [cuboctahedron]", "Sn": "4 Zr at 3.10 Å and 5 Y (4 at 3.15 and 1 at 3.24 Å)"}, "lowest_mixture_of_other_formulas": [{"formula": "Y5Sn3", "space_group": "P6_3/mcm", "share_of_atoms": 0.4, "formation_energy_eV_per_atom": -0.866, "structure_is_from": "the Materials Project"}, {"formula": "YZr2Sn", "space_group": "Cmcm", "share_of_atoms": 0.333, "formation_energy_eV_per_atom": -0.543, "structure_is_from": "Alexandria"}, {"formula": "Zr5Sn3", "space_group": "P6_3/mcm", "share_of_atoms": 0.267, "formation_energy_eV_per_atom": -0.633, "structure_is_from": "the Materials Project"}], "energy_above_that_mixture_meV_per_atom": -12}, "notes_on_the_results": {"notes": ["The formation energy is relative to hcp Y (ferromagnetic in r²SCAN, unlike the real metal; the moments lower it by about 40 meV per atom), ω-Zr (lower in r²SCAN than its usual form) and grey Sn.", "The relaxed crystal is itself among the listed phases, one from Alexandria.", "The magnetic order is undecided, since the lowest states are too close to rank with confidence. DFT often gives a metal weak moments that the real one lacks, so this one's may not be real.", "Its states at the Fermi level have no value with spin–orbit coupling, since the ground state and the further runs with it and without it don't all have the same net moment, which may or may not be the coupling's doing."]}, "run_times": {"relaxation_and_ground_state": ["The learned potential PET-MAD, first guess at the structure, which DFT may not use (6 atoms): 21 s on 4 vCPUs (Intel Xeon).", "r²SCAN single point, 14 runs: from 5 s (6 atoms, 294 k-points, light settings) to 41 s (12 atoms, 196 k-points, spin-polarised, light settings) on 4 vCPUs, summing to 3.8 min.", "r²SCAN single point, 5 runs (12 atoms, spin-polarised): from 12 s (147 k-points, light settings) to 31 s (256 k-points) on 16 vCPUs (AMD EPYC), summing to 95 s.", "r²SCAN relaxation, 2 runs (spin-polarised, 5 steps): 15 s (6 atoms, 216 k-points) and 76 s (12 atoms, 256 k-points) on 16 vCPUs.", "r²SCAN relaxation (6 atoms, 216 k-points, spin-polarised, 5 steps): 19 s on 4 vCPUs (Intel Xeon 6975P-C).", "r²SCAN single point with band energies (6 atoms, 512 k-points, bands at 148 k-points, spin-polarised): 10 s on 16 vCPUs (AMD EPYC).", "r²SCAN single point with density of states (6 atoms, 128 k-points, 1,024-point k-mesh for the density of states, spin-polarised): 30 s on 4 vCPUs (Intel Xeon Platinum 8259CL).", "r²SCAN+SOC single point with density of states (6 atoms, 128 k-points, 1,024-point k-mesh for the density of states): 3.3 min on 4 vCPUs (Intel Xeon 6975P-C).", "Together these used 85 vCPU-minutes."]}}